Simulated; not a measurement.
{"formula": "Sc2Mo3O12", "space_group": "Pbcn", "property": "point defect", "of": {"defect": "Nb on Mo's site", "site": ["Mo", "8d", 0.1447, 0.3968, 0.3804]}, "method": {"name": "r²SCAN supercell at one k-point, searched from several starting structures in PBEsol, relaxed in VASP, given its energies by single points in our DFT code, corrected for its size, and set against HSE06's band edges", "program": "VASP 6.6.1 for the supercells' structures, with our DFT code for their energies, our DFT code for the band edges and the permittivity, our DFT code for the search for higher spins, and pydefect 0.10.1 for the correction", "known_error": "Twenty-four acceptors' levels were 0.26 eV from measured ones on average, and mostly too deep; formation energies were 0.5 eV off for Schottky and Frenkel pairs, nearly all in halides, and a like calculation of neutral oxygen vacancies was 0.8 eV off. All those tests but the oxygen vacancies' had VASP's energies for the supercells, and not our DFT code's. For those energies the cells weren't relaxed again in our DFT code, which would usually change the energies only slightly. A capture's relaxation and emission peak are more sensitive to that."}, "notes": ["Where Nb has a partly filled d or f shell, its levels are less sure, since r²SCAN misplaces such a shell.", "Only the nearest neighbours are listed, so longer bonds may be left out. In such a compound of Mo, HSE06's gap may be too wide as well as too narrow, and the levels' depths err with it. The edges' error also passes into the formation energies of charged states, and of those with a shallow or localised carrier.", "The remaining notes are on the crystal's structure and ground state.", "In a wide-gap oxide of Ti, V, Nb, Ta, Mo or W, the gap in r²SCAN is typically 0 to 15% below the measured edge of absorption, by our tests."], "caution": "Some of these results are doubtful; see the notes after them.", "values": {"host_band_gap_eV": 5.14, "stable_charges": null, "transition_levels": [{"charges": "+2/-1", "above_valence_band_eV": null, "below_conduction_band_eV": null}], "formation_energy_with_fermi_level_at_valence_band_top_eV": {"+2": -0.03, "+1": null, "0": 3.0, "-1": 4.21}, "formation_energy_with_fermi_level_in_mid_gap_eV": 1.64, "growth_for_these_energies": {"favours_the_defect": "most", "chemical_potentials_from_elements_at_0_K_eV": {"Nb": -7.39, "Mo": -5.13}, "in_equilibrium_with": ["O₂ gas at 1000 K and 1 bar", "solid Nb₁₂MoO₃₃ (structure by analogy)", "solid ScNbO₄ from the Materials Project"]}, "unpaired_electrons": {"+2": 1, "-1": 0}, "capture_of_a_carrier": {"charge_before": 0, "captures": "electron", "zero_phonon_line_eV": 3.93, "relaxation_energy_eV": null, "mean_phonon_energy_meV": null, "huang_rhys_factor": null, "classical_barrier_to_nonradiative_capture_eV": null, "emission_peak_if_radiative_eV": null, "emission_width_at_300_K_eV": null}}, "structure": {"cell": {"a": 13.296, "b": 9.591, "c": 9.686}, "sites": [["Sc", "8d", 0.119, 0.2492, 0.0349], ["Mo", "4c", 0, 0.9753, 0.25], ["Mo", "8d", 0.1447, 0.3968, 0.3804], ["O", "8d", 0.0275, 0.3231, 0.4225], ["O", "8d", 0.0592, 0.13, 0.8749], ["O", "8d", 0.0909, 0.0824, 0.1706], ["O", "8d", 0.1402, 0.4216, 0.9074], ["O", "8d", 0.1709, 0.3638, 0.2049], ["O", "8d", 0.2386, 0.3226, 0.4859]], "relaxed_in": "r²SCAN", "starting_structure": "a calculated one from the Materials Project"}, "ground_state": {"method": "r²SCAN", "program": "our DFT code", "energy_above_hull_meV_per_atom": 0, "magnetic_order": "none"}, "notes_on_the_results": {"notes": ["Charges from +3 to −1 were calculated, in a supercell of 68 atoms whose images lie 9.6 Å apart. There, at one mean-value k-point, away from Γ, VASP relaxed 19 defect structures with PBEsol, and then, with r²SCAN, the best at each charge that the defect held. A relaxation stops, often at its first step in the second functional, once it is predicted to gain under 4 meV more in the first or 8 meV in the second, and that gain is counted. One that runs out of steps may have up to 50 meV left. The size correction (after Kumagai and Oba) uses a static permittivity of 8.4 to 9.1 by axis. Of two sites it is on the one that is lowest at a charge of −1, by 0.04 eV in PBEsol. Its other charges were started only there, and on another site its levels may differ.", "Aligned by the mean electrostatic potential, HSE06's valence-band top lies 0.69 eV below r²SCAN's, and its conduction-band bottom 0.40 eV above r²SCAN's, whose gap is 4.06 eV with the supercell's settings. Unless it is said below, a deep level stays put while those edges move, so its depth changes by that edge's shift.", "The formation energies and levels are from single points in our DFT code with r²SCAN, at the same k-point, on the structures that VASP relaxed: the perfect cell's and the defect's at charges of +3, +2, +1, 0 and −1. The elements' energies are our DFT code's too, as the chemical potentials are. The structures, the spins, the orbitals that decide which states count and the relaxation that follows a capture are VASP's. So are r²SCAN's own gap and band edges above, and the energy by which the perfect crystal traps a carrier, which therefore compares only roughly with the energies here.", "At a charge of −1, it has 4 O at 1.86 Å, where Mo had 4 O at 1.76 Å. At a charge of +2, with one unpaired electron and 92% of the atoms' spin on two O, it has 5 O at 1.78 to 2.13 Å, where Mo had 4 O at 1.76 Å, and lies 1.2 Å off the site, and one O atom has moved 1.5 Å off its site, and two O have formed a bond of 1.35 Å.", "Where a closed shell's last filled and first empty orbitals lay close in energy and were at least partly localised, our DFT code relaxed it in r²SCAN both without spin and as a triplet. For the charge of +3, where they lay 0.03 eV apart, the triplet puts a hole into the valence band, and so isn't counted as a state of the defect; its total energy is 0.60 eV lower than the closed shell's. With the true, wider gap the defect might hold such a triplet, so the spin at +3 is unsure in r²SCAN. No state with opposed spins and no net moment was sought.", "For the charge of +3 the higher spin is passed over only for how its spread carriers are counted. With the true, wider gap the defect might hold them otherwise than in r²SCAN, and that spin might then be the lower. So the energy at a charge of +3 turns on that, and isn't settled. That leaves the list of stable charges unsettled.", "At a charge of 0 the defect can capture an electron from the conduction-band bottom, which frees 3.93 eV. The energy that the atoms then give to phonons is too sensitive to the small forces that were left on the initial structure, so it isn't given, and nor is what follows from it. Any error in HSE06's gap passes into these energies. This capture is at the level (0/−1), 1.21 eV above the valence-band top and 3.93 eV below the conduction-band bottom. That isn't among the levels above, since the state at a charge of 0 seems to miss being stable by 0.20 eV (which isn't settled) where it comes nearest. In that state, with one unpaired electron and 62% of the atoms' spin on two O, it has 4 O at 1.84 to 1.90 Å, where Mo had 4 O at 1.76 Å. Transitions within Nb's own d or f shells weren't calculated. The electron is taken from its band's edge, though by this method it first traps itself in this crystal, by 0.59 eV, which would lower the zero-phonon line by as much.", "This method gives each carrier all of its band edge's move from r²SCAN to HSE06, or none of it, though a carrier may really take a part. Carriers that several atoms near the defect share are given none, which may leave the calculated state too low at a charge of +3 and 0. So the energy at a charge of +3 turns on that, and isn't settled.", "These numbers aren't settled, and are only for information. With the Fermi level at the valence-band top, the formation energy came out at 0.27 eV at a charge of +3.", "O₂ is taken as no richer than at 1000 K and 1 bar, and all else is at 0 K. With the Fermi level near enough to the valence-band top, or less than 0.94 eV below the conduction-band bottom, its energy is below zero, so it would form until it had pushed the Fermi level back.", "With two or more holes, this defect may have a lower structure than the search found, since two O atoms can then bond, and not every pair was tried. So the values that this is likeliest to change aren't given, and the others are for the structures that were found."]}, "run_times": {"this_property": ["Our DFT code, r²SCAN single point, 7 runs (68 atoms): from 18 s (1 k-point, charged cell) to 96 s (1 k-point, spin-polarised) on 4 vCPUs (Intel Xeon), summing to 5.7 min.", "Our DFT code, HSE06 single point with band energies (68 atoms, 4 k-points, bands at 4 k-points): 8.2 min on 32 vCPUs (AMD EPYC).", "Our DFT code, r²SCAN single point with band energies (68 atoms, 3×3×3 k-mesh, bands at 4 k-points): 43 s on 4 vCPUs (AMD EPYC 9R45).", "Our DFT code, r²SCAN DFPT Γ-point phonons, permittivity and Born charges with their ground state (68 atoms, 8 k-points, further k-points of its own for the field's response): 12 s on one H100 GPU.", "pydefect, finite-size charge corrections, 23 runs: 2 to 3 s each on 4 vCPUs (AMD EPYC), summing to 51 s.", "Our DFT code, r²SCAN relaxation of a supercell's atoms, to compare its spins, 2 runs (68 atoms, 1 k-point): 76 s (3 steps) and 3.8 min (spin-polarised, 4 steps) on 4 vCPUs (Intel Xeon).", "Its runs, timed or not, include those on the perfect crystal, and any on an element, but not those behind its hull of competing phases."]}}